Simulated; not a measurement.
{"formula": "La2Co3NiSi4", "space_group": "P-4m2", "property": "Bader charges", "method": {"name": "r²SCAN, with Bader's analysis of the density", "program": "our DFT code", "known_error": "In our tests on over 100 crystals, our DFT code's and VASP's mean charges of an element differed by 0.01 e in the median, and by about 0.3 e at most, in perchlorates, where our DFT code's match a calculation with all the electrons."}, "notes": ["Sites are numbered by element in the order of the structure's list, and are given only where an element's atoms differ by 0.05 e or more.", "A Bader charge is not an oxidation state: in a salt it's usually smaller, and in an alloy it also counts how the atoms share the space.", "Our own script averages the atoms' charges, and gives any maximum of the density on a bond between two like atoms of a non-metal or metalloid to those atoms.", "Electrons between the atoms, as in an electride, count as an atom's unless the density has a maximum there.", "The remaining notes are on the crystal's structure and ground state.", "r²SCAN puts the magnetic metals Cr, Fe and Co too low in energy beside many of their compounds, so one that has been made can seem unstable, most of all where that element is among its competing phases.", "r²SCAN can give a metal moments that are too large, or that the real one lacks, and can choose the wrong order."], "caution": "The crystal's structure or ground state is in some doubt; see the notes after the results.", "structure": {"cell": {"a": 4.045, "c": 9.936}, "sites": [["La", "2g", 0, 0.5, 0.2487], ["Co", "1a", 0, 0, 0], ["Co", "1b", 0.5, 0.5, 0], ["Co", "1c", 0.5, 0.5, 0.5], ["Ni", "1d", 0, 0, 0.5], ["Si", "2g", 0, 0.5, 0.6132], ["Si", "2g", 0, 0.5, 0.8901]], "relaxed_in": "r²SCAN", "starting_structure": "a guess, made by putting other elements into another crystal's structure, and relaxing or resizing it with learned potentials"}, "values": {"mean_charges_e": {"La": 1.52, "Co": -0.46, "Ni": -0.54, "Si": -0.28}, "charges_of_unlike_sites_e": {"Co1": -0.49, "Co2": -0.5, "Co3": -0.4}, "mean_basin_volumes_Å3": {"La": 20.0, "Co": 14.1, "Ni": 14.2, "Si": 16.6}}, "ground_state": {"method": "r²SCAN", "program": "our DFT code", "energy_above_hull_meV_per_atom": 5, "magnetic_order": "antiferromagnetic", "kind_of_order_is_decided_in_this_method": false}, "notes_on_the_results": {"notes": ["The remaining notes are on the crystal's structure and ground state.", "The magnetic order is undecided, since the lowest states are too close to rank with confidence.", "In its magnetic order, a distortion strains the crystal by up to 0.7%, which is averaged out in the structure that is given."]}, "run_times": {"this_property": ["Our DFT code, r²SCAN single point with Bader charges (20 atoms, 288 k-points, spin-polarised): 2.9 min on 16 vCPUs (AMD EPYC)."]}}